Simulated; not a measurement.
{"material": "amorphous SiO₂/largely crystalline HfO₂ with an oxide layer of 75% Sr and 25% Mg", "family": "dipole layers between amorphous silica and largely crystalline hafnia", "design": {"dopant": "Mg", "codopant": "Sr", "share": 75}, "added_cations_1e14_per_cm2": {"Mg": 1.81, "Sr": 5.44}, "method": "Learned potentials made this structure. NEP89 quenched the two films, and PET-MAD relaxed them, and then, with every mass set to 25 u, melted the middle of the stack at 5000 K, held it at 3200 K for 4.5 ps, cooled it to 1400 K in 9 ps and then to 100 K, and relaxed it. r²SCAN at 500 eV (PAW, Γ point, dipole correction) then relaxed it for up to 12 steps, towards 0.12 eV/Å. Atoms tagged 0 stayed where the potentials put them, and those tagged 2 moved as one body. The undoped stacks' and crystalline oxides' values were calculated beforehand in the DFT code, with the same PAW files. A threshold shift is the vacuum step of a blank, which is the same stack with a layer of HfO₂, less this stack's.", "check_against_measurements": "This method missed its check: for six elements, differences between mean shifts were 0.32 V off, where 0.25 was allowed and predicting no change gives 0.44. That supports a large change's direction, and not its size. The other quantities are unchecked. Measured with Sr alone, in other stacks: the most negative of five caps of unknown dose (Kirsch et al., Applied Physics Letters, 2008), whose shifts were 0.25 to 0.6 V in size (Sivasubramani et al., VLSI Symposium 2007).", "limits": "There is no silicon channel, gate metal or fixed charge, and the layer was put at the interface by hand. The potentials have no explicit long-range electrostatics. PET-MAD's energies favour large dipoles more than r²SCAN's do, so it probably exaggerates differences between layers. The slab's free faces can set its gap. The melt's height is fixed by an assumed volume for each oxide, which the added thickness mostly repeats.", "note": "This is one small glass. Its step scatters from glass to glass by 0.6 to 1.2 V, depending on the layer, so only the mean of many is a prediction. A state's shares are as the DFT code divides it among the atoms, and another division would give other shares.", "zero_of_the_shifts": "The blank only adds HfO₂ to HfO₂, which should shift nothing, yet its vacuum step lies 0.26 ± 0.05 V from that of the stack with no layer, for an unknown cause. So the zero of these shifts is unsure by about that much, and those from the blank were mostly more negative than the measured ones.", "threshold_shift_of_all_cells_V": {"mean": -1.016, "standard_error": 0.078, "cells": 127, "mean_from_the_stack_with_no_layer": -0.744}, "r2SCAN": {"vacuum_step_hafnia_less_silica_eV": -1.286, "slab_gap_eV": 4.051, "highest_filled_state_shares": {"Si": 0.05, "O": 0.94, "Hf": 0.0, "Sr": 0.01, "Mg": 0.0}, "lowest_empty_state_shares": {"Si": 0.0, "O": 0.4, "Hf": 0.6, "Sr": 0.0, "Mg": 0.0}, "threshold_shift_V": 0.434, "largest_force_left_eV_per_angstrom": 0.155, "dopants": {"Mg": {"effective_coordination_number": 4.57, "oxygen_bond_angstrom": 2.021, "share_of_its_oxygens_on_Si": 0.4, "share_of_its_oxygens_on_Hf": 0.7}, "Sr": {"effective_coordination_number": 5.71, "oxygen_bond_angstrom": 2.533, "share_of_its_oxygens_on_Si": 0.66, "share_of_its_oxygens_on_Hf": 0.48}}, "Si_O_Si_bridges": 41, "oxygens_on_one_Si": 15, "O_O_bonds": 0}, "structure_from_the_learned_potentials": {"cell_angstrom": [10.5, 10.5, 29.0], "elements": "Si O Si O O O O O O Si O O O O Si Si O Si O Si O O O O Si O Si Si O O Si O O Si Si Si O O O Si O Si O O O Si Si Si Si O O O O O O O O O O O Si Si O O Si O O Si O O O O O O O Hf Hf O O Hf O O O Hf O O Hf O Hf O O Hf O Hf O O Hf Hf O O Hf O O Hf O O O O Hf Hf Hf O O O O O Hf O Hf O O O O O O O O Hf Hf O O O Hf Hf Hf O O O O O O Hf Hf O Sr Sr Sr O Sr O O Sr O O O Mg Mg O O Sr", "tags": "0001010000110101000111100111100111110110010100100001100100011101111000111121211111212121212121111122121121212222111221222221121112212212122212221111111111111111", "positions_angstrom": [[9.522, 5.212, 6.516], [1.116, 10.161, 7.727], [8.882, 2.516, 6.509], [1.572, 8.317, 9.917], [2.77, 6.05, 5.684], [0.002, 0.482, 12.306], [8.828, 3.955, 5.732], [6.67, 3.954, 9.082], [2.35, 8.626, 5.802], [1.227, 9.735, 6.137], [8.306, 6.698, 15.363], [7.892, 2.332, 12.937], [7.623, 1.512, 6.242], [4.265, 8.355, 10.084], [9.323, 7.994, 6.456], [3.36, 4.548, 9.278], [2.025, 3.406, 5.421], [4.542, 7.228, 8.967], [2.175, 1.933, 7.472], [9.446, 3.5, 15.853], [8.378, 1.105, 10.654], [0.773, 1.545, 9.804], [2.234, 2.182, 11.975], [5.944, 7.46, 8.148], [6.15, 8.318, 6.768], [8.181, 10.383, 13.018], [9.831, 6.44, 15.926], [10.464, 8.115, 9.531], [2.859, 0.116, 9.515], [8.635, 5.38, 7.884], [1.447, 2.0, 6.015], [7.359, 9.229, 10.727], [5.922, 2.451, 11.091], [4.061, 9.653, 13.249], [8.987, 1.337, 12.169], [0.836, 1.705, 11.462], [1.71, 0.561, 5.294], [4.16, 3.134, 9.478], [7.109, 7.801, 12.978], [3.375, 7.465, 6.252], [9.518, 6.581, 5.674], [6.556, 3.122, 12.472], [7.717, 8.217, 6.348], [4.534, 5.736, 9.548], [3.365, 7.484, 7.877], [2.111, 4.739, 6.397], [2.872, 9.208, 10.35], [8.258, 4.146, 8.859], [6.875, 0.624, 7.408], [3.033, 4.495, 7.693], [9.944, 7.774, 7.962], [5.438, 2.774, 13.57], [10.079, 2.687, 11.849], [5.924, 9.937, 6.86], [8.842, 2.826, 8.107], [9.838, 9.572, 9.863], [4.935, 7.755, 5.797], [0.576, 4.932, 6.896], [10.242, 9.147, 5.768], [9.84, 7.043, 10.524], [8.387, 10.218, 9.848], [5.704, 2.726, 9.467], [5.98, 1.523, 8.401], [8.189, 9.9, 16.283], [7.076, 9.309, 12.398], [8.76, 4.514, 10.303], [4.099, 8.5, 14.338], [1.67, 0.915, 8.624], [10.326, 1.927, 6.137], [8.086, 10.448, 8.254], [2.148, 4.78, 10.221], [3.021, 9.479, 11.966], [4.974, 0.13, 16.342], [10.174, 0.706, 18.146], [1.443, 4.673, 23.702], [1.595, 10.352, 18.297], [8.448, 6.118, 22.172], [7.853, 3.943, 15.47], [8.46, 6.211, 19.991], [10.225, 7.331, 19.439], [1.242, 3.452, 19.38], [1.418, 0.955, 20.052], [6.691, 2.282, 21.696], [10.124, 2.352, 19.466], [1.436, 2.229, 23.639], [4.063, 3.164, 16.259], [3.192, 3.525, 23.278], [3.119, 1.299, 18.038], [6.693, 3.532, 23.282], [6.35, 9.188, 18.493], [4.946, 9.923, 23.698], [3.003, 2.573, 19.628], [10.19, 7.525, 21.681], [3.202, 7.299, 19.406], [8.455, 3.582, 19.817], [9.462, 3.478, 17.509], [8.242, 10.305, 18.205], [3.481, 1.232, 15.926], [6.696, 10.252, 21.885], [8.449, 9.93, 23.696], [6.708, 2.378, 19.559], [3.196, 4.996, 21.886], [3.375, 9.178, 18.749], [6.812, 7.589, 19.537], [10.192, 10.251, 21.874], [4.172, 4.001, 19.095], [3.191, 2.275, 21.69], [0.944, 8.453, 18.374], [4.946, 0.866, 22.176], [10.196, 8.779, 23.264], [1.444, 0.863, 22.163], [10.185, 2.279, 21.684], [3.54, 6.353, 17.66], [6.85, 4.741, 12.544], [9.707, 6.323, 17.61], [8.444, 2.237, 23.648], [4.946, 6.114, 22.175], [6.792, 6.427, 17.939], [3.197, 8.777, 23.268], [6.706, 7.53, 21.69], [3.199, 7.523, 21.686], [3.198, 10.248, 21.878], [4.94, 4.675, 23.706], [8.711, 8.687, 19.382], [4.969, 1.293, 20.021], [1.445, 7.482, 23.634], [8.338, 1.062, 20.03], [7.033, 5.461, 14.465], [8.194, 4.938, 18.346], [8.456, 7.486, 23.646], [6.695, 5.002, 21.892], [6.839, 1.242, 17.947], [8.444, 0.87, 22.17], [1.445, 6.109, 22.168], [4.779, 4.708, 17.295], [4.939, 2.232, 23.652], [5.49, 5.746, 15.536], [4.951, 7.483, 23.644], [8.445, 4.68, 23.703], [10.195, 4.996, 21.882], [4.999, 6.713, 20.056], [6.701, 8.78, 23.274], [10.191, 3.526, 23.274], [1.447, 9.923, 23.689], [6.99, 1.49, 15.297], [10.186, 10.164, 14.846], [0.268, 4.999, 11.418], [0.304, 7.573, 15.402], [2.542, 7.894, 16.013], [1.463, 6.418, 20.046], [6.515, 3.859, 18.089], [7.468, 6.538, 10.729], [9.718, 2.078, 15.23], [5.58, 9.982, 12.652], [3.607, 0.607, 13.926], [3.996, 1.981, 12.515], [4.904, 0.041, 18.398], [1.873, 10.413, 16.256], [10.249, 4.899, 15.427], [6.256, 8.335, 15.98]]}, "structure_after_r2SCAN": {"cell_angstrom": [10.5, 10.5, 29.0], "elements": "Si O Si O O O O O O Si O O O O Si Si O Si O Si O O O O Si O Si Si O O Si O O Si Si Si O O O Si O Si O O O Si Si Si Si O O O O O O O O O O O Si Si O O Si O O Si O O O O O O O Hf Hf O O Hf O O O Hf O O Hf O Hf O O Hf O Hf O O Hf Hf O O Hf O O Hf O O O O Hf Hf Hf O O O O O Hf O Hf O O O O O O O O Hf Hf O O O Hf Hf Hf O O O O O O Hf Hf O Sr Sr Sr O Sr O O Sr O O O Mg Mg O O Sr", "tags": "0001010000110101000111100111100111110110010100100001100100011101111000111121211111212121212121111122121121212222111221222221121112212212122212221111111111111111", "positions_angstrom": [[9.522, 5.212, 6.516], [1.116, 10.161, 7.727], [8.882, 2.516, 6.509], [1.594, 8.31, 9.853], [2.77, 6.05, 5.684], [-0.036, 0.587, 12.244], [8.828, 3.955, 5.732], [6.67, 3.954, 9.082], [2.35, 8.626, 5.802], [1.227, 9.735, 6.137], [8.361, 7.08, 15.057], [7.796, 2.331, 12.871], [7.623, 1.512, 6.242], [4.279, 8.372, 10.06], [9.323, 7.994, 6.456], [3.347, 4.573, 9.274], [2.025, 3.406, 5.421], [4.542, 7.228, 8.967], [2.175, 1.933, 7.472], [9.593, 3.927, 15.398], [8.331, 1.128, 10.57], [0.775, 1.576, 9.775], [2.124, 2.394, 11.942], [5.944, 7.46, 8.148], [6.15, 8.318, 6.768], [8.179, 10.356, 12.851], [9.891, 6.836, 15.56], [10.482, 8.133, 9.52], [2.879, 0.132, 9.48], [8.635, 5.38, 7.884], [1.447, 2.0, 6.015], [7.393, 9.19, 10.591], [5.881, 2.455, 11.059], [4.098, 9.815, 13.056], [8.923, 1.39, 12.082], [0.765, 1.821, 11.418], [1.71, 0.561, 5.294], [4.138, 3.148, 9.494], [7.028, 7.79, 12.8], [3.375, 7.465, 6.252], [9.518, 6.581, 5.674], [6.527, 3.222, 12.396], [7.717, 8.217, 6.348], [4.55, 5.735, 9.534], [3.365, 7.484, 7.877], [2.111, 4.739, 6.397], [2.873, 9.213, 10.293], [8.258, 4.146, 8.859], [6.875, 0.624, 7.408], [3.033, 4.495, 7.693], [9.944, 7.774, 7.962], [5.355, 2.986, 13.466], [9.963, 2.758, 11.73], [5.924, 9.937, 6.86], [8.842, 2.826, 8.107], [9.894, 9.611, 9.845], [4.935, 7.755, 5.797], [0.576, 4.932, 6.896], [10.242, 9.147, 5.768], [9.847, 7.086, 10.527], [8.431, 10.226, 9.81], [5.69, 2.733, 9.444], [5.98, 1.523, 8.401], [8.147, 10.372, 16.045], [7.068, 9.331, 12.226], [8.788, 4.562, 10.269], [4.204, 8.728, 14.205], [1.67, 0.915, 8.624], [10.326, 1.927, 6.137], [8.086, 10.448, 8.254], [2.147, 4.855, 10.213], [2.973, 9.497, 11.892], [4.984, 0.512, 15.996], [10.157, 1.077, 17.773], [1.412, 5.038, 23.291], [1.575, 10.713, 17.913], [8.417, 6.483, 21.76], [8.048, 4.405, 14.948], [8.435, 6.533, 19.569], [10.191, 7.672, 19.054], [1.298, 3.78, 18.956], [1.445, 1.315, 19.656], [6.66, 2.647, 21.285], [10.095, 2.738, 19.042], [1.405, 2.594, 23.228], [3.998, 3.524, 15.981], [3.16, 3.89, 22.867], [3.129, 1.616, 17.658], [6.662, 3.897, 22.871], [6.319, 9.494, 18.141], [4.915, 10.289, 23.287], [3.043, 2.884, 19.225], [10.158, 7.89, 21.27], [3.173, 7.632, 19.048], [8.36, 3.939, 19.325], [9.538, 3.867, 17.065], [8.189, 10.679, 17.985], [3.484, 1.568, 15.546], [6.665, 10.617, 21.474], [8.418, 10.295, 23.285], [6.485, 2.883, 19.139], [3.165, 5.361, 21.475], [3.353, 9.464, 18.298], [6.791, 7.888, 19.155], [10.161, 10.616, 21.464], [4.633, 4.053, 18.834], [3.16, 2.64, 21.279], [0.88, 8.841, 18.022], [4.915, 1.232, 21.765], [10.165, 9.144, 22.853], [1.412, 1.228, 21.752], [10.153, 2.644, 21.273], [3.519, 6.566, 17.374], [6.843, 4.826, 12.297], [9.744, 6.673, 17.232], [8.413, 2.602, 23.237], [4.915, 6.48, 21.764], [6.718, 6.717, 17.562], [3.166, 9.142, 22.857], [6.675, 7.895, 21.278], [3.168, 7.888, 21.275], [3.167, 10.613, 21.467], [4.909, 5.041, 23.295], [8.664, 9.01, 19.037], [4.896, 1.549, 19.679], [1.414, 7.847, 23.223], [8.363, 1.457, 19.66], [7.059, 5.94, 14.017], [8.201, 5.279, 17.85], [8.424, 7.851, 23.236], [6.664, 5.368, 21.482], [6.702, 1.558, 17.727], [8.412, 1.236, 21.759], [1.414, 6.475, 21.756], [4.845, 5.048, 16.885], [4.908, 2.598, 23.241], [5.545, 6.004, 15.177], [4.92, 7.848, 23.234], [8.414, 5.045, 23.292], [10.163, 5.362, 21.471], [4.966, 7.028, 19.671], [6.67, 9.145, 22.863], [10.16, 3.891, 22.863], [1.416, 10.289, 23.278], [6.965, 2.071, 15.336], [10.181, 10.49, 14.698], [0.272, 5.054, 11.479], [0.34, 8.009, 15.092], [2.561, 8.198, 15.759], [1.429, 6.76, 19.65], [6.635, 4.116, 17.347], [7.486, 6.574, 10.427], [9.951, 2.511, 14.821], [5.59, 10.015, 12.378], [3.659, 0.802, 13.599], [3.967, 2.237, 12.244], [4.884, 0.362, 18.039], [1.902, 10.747, 15.895], [10.415, 5.341, 15.025], [6.314, 8.741, 15.693]]}, "run_times": ["melt and quench of 2 cells with the learned potential PET-MAD, 64 runs (160 atoms): 2,063 to 6,401 s each on 4 vCPUs (AMD EPYC, Intel Xeon).", "r²SCAN relaxation, 127 runs (160 atoms): 87 to 799 s each on 16 vCPUs (AMD EPYC, Intel Xeon).", "HSE06 single point, 4 runs (160 atoms): 402 to 529 s each on 16 vCPUs (AMD EPYC)."]}